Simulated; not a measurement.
{"film": "hydrogenated amorphous silicon nitride (SiN:H) with 20% H", "guest": "Ru", "charge": "0", "method": "Plane-wave PAW DFT in our DFT code, at Γ, in fixed periodic cells with one added atom of the guest. Many starts were proposed by a learned potential, and r²SCAN found every structure here, with a cutoff of 330 eV, coarse grids and a held total spin. Energies are single points at those structures, with a free spin and the program's search for lower electronic states, in r²SCAN, r²SCAN+rVV10 and PBEsol at 570 eV, and in HSE06 and DD-PBE0 at 510 eV. (The cutoffs are smooth, and the program's warnings quote their upper ends, 10% higher.) Another method may prefer another site, spin or path than r²SCAN's. DD-PBE0 is PBE0 with 1/ε∞ of exact exchange, here 0.28. A full shell with a wide gap was tested for a magnetic state only in r²SCAN. There is no spin–orbit coupling, and no thermal or zero-point term. A cell's highest filled and lowest empty Kohn–Sham levels are given where they lie at the guest, shifted for its images, which can put them outside the gap.", "cells": "The film is modelled by 5 periodic cells, with no surface, which were chosen from 12 for a low energy and a wide gap. Each was built from chosen groups, with no dangling bond, by Wooten, Winer and Weaire's bond switching on our own rough springs, at a chosen 2.5 g/cm³, so its chemistry is assumed, and a deposited film has more defects. The learned potential PET-MAD-S 1.6 then relaxed each, with or without a brief anneal, and kept whichever of 40 or more local disturbances lowered it, and r²SCAN+rVV10 relaxed it to zero stress. This record uses 4 of them. Once relaxed, the fourth has one twofold N.", "check_against_measurements": "This film and charge haven't been checked. In the method's main check, which it missed, singly charged ions' barriers in SiO₂ and As₂Se₃ were about a quarter too low. Six looser comparisons were from 56% too low to 31% too high, and four disputed or doubtful measurements were missed by factors of 2 to 9.", "known_errors": "Cells' barriers scatter by a median 21% of their mean. A missed chain leaves a barrier too high, and a missed site too low. Searched twice as hard from another seed, 11 barriers under 2.8 eV moved by a mean of 7% (37% at worst). Higher ones are usually too high: 11 moved by a mean of 12% (39% at worst), mostly downwards. The RPA, at r²SCAN's structures, differed from 113 full shells' barriers by a mean of 4%, and VASP's r²SCAN from 14 barriers by 1%. In cells four times as large, 9 barriers at charge +1 moved by a mean of 1.4%, and 3 other saddles weren't found again. Real films have rarer and deeper traps, and other defects, than a few small cells do.", "film_alone": {"atoms_in_a_cell": {"Si": 44, "N": 62, "H": 26}, "density_g_per_cm3": 2.55, "r²SCAN_permittivity_at_Γ_as_a_median_of_three_cells": {"static": 6.71, "optical": 3.53}, "gap_at_Γ_eV": {"r²SCAN": 4.3, "r²SCAN+rVV10": 4.19, "PBEsol": 3.71, "HSE06": 5.17, "DD-PBE0": 6.19}, "flaws_summed_over_these_cells": {"N with 4 bonds": 1, "N with 2 bonds": 1}}, "definitions": "A cell's barrier is the highest top on the lowest chain of hops found that takes the guest from its lowest site to a site at least 10 Å away, and counts from the lowest site. The search, in r²SCAN, pulled the guest from the low sites in many directions, ran elastic bands between some of them, converged the saddles that mattered, and relaxed to both sides of each. The other methods were run only at the first site and r²SCAN's one or two highest tops, so they can miss their own highest. It's that atom's own barrier, with no field and no other defect. The charge is the whole cell's, and the barrier has no correction for its images. The film's strain energy is that of its atoms as they stand, with the guest taken away, over the untouched film. Its lasting change compares the last site with the first, each emptied and relaxed. Two of the film's atoms count as bonded up to 0.33 Å over their covalent radii's sum, unless both are Si, Ge, B or P and they share two or more N, O or C neighbours. A bond is listed as broken or made only if their distance also changes by over 0.5 Å, and a metal's contacts with metals, Si or Ge aren't listed.", "this_charge's_mean_energy_over_the_stablest_at_mid-gap_eV": {"r²SCAN": 0.0, "HSE06": 0.0}, "mean_barrier_eV": {"r²SCAN": 3.3, "r²SCAN+rVV10": 3.28, "PBEsol": 3.01, "HSE06": 3.24, "DD-PBE0": 3.25}, "methods_spread_percent_of_r²SCAN's": 9, "methods_agree_on_the_cells'_order": false, "rates": {"about": "log₁₀ of the rate a second of such a move, from each method's mean barrier, with an assumed prefactor of 10¹³ a second, no field, and the film and the charge unchanged. An error of 0.2 eV is 1.5 powers of ten at 400 °C.", "100 °C": {"r²SCAN": -31.6, "r²SCAN+rVV10": -31.3, "PBEsol": -27.7, "HSE06": -30.8, "DD-PBE0": -30.9, "r²SCAN's_slowest_and_fastest_cells": [-49.3, -22.3]}, "400 °C": {"r²SCAN": -11.7, "r²SCAN+rVV10": -11.6, "PBEsol": -9.5, "HSE06": -11.3, "DD-PBE0": -11.3, "r²SCAN's_slowest_and_fastest_cells": [-21.5, -6.6]}}, "by_cell": {"cell 1": {"search": "11 paths that a learned potential proposed, 695 pulls (193 of them drawing together atoms of the film that had lost a bond) and 23 bands met 383 sites and 90 converged saddles, in 30,757 force calls, of which the last 7,938 gained little or nothing.", "barrier_eV": {"r²SCAN": 3.33, "r²SCAN+rVV10": 3.31, "PBEsol": 3.17, "HSE06": 3.15, "DD-PBE0": 3.17}, "r²SCAN": {"lowest_site": {"film's_bonds_changed": {"broken": {"Si–H": 2, "Si–N": 1}}, "neighbours_Å": "H 1.58, H 1.60, N 2.01, H 2.02, Si 2.14", "guest's_Bader_charge_e": -0.54, "cell's_moment_μB": 0, "lowest_empty_level": {"over_the_film's_valence_edge_eV": 2.74, "share_on_the_guest": 0.34}, "film's_strain_energy_eV": 7.12}, "highest_top": {"distance_from_the_lowest_site_Å": 6.4, "film's_bonds_changed_since_then": {"made": {"Si–N": 1}}, "neighbours_Å": "H 1.54, H 1.55, N 2.18, H 2.30, N 2.37, Si 2.65", "guest's_Bader_charge_e": 0.31, "cell's_moment_μB": 0, "highest_filled_level": {"over_the_film's_valence_edge_eV": 1.53, "share_on_the_guest": 0.64}, "lowest_empty_level": {"over_the_film's_valence_edge_eV": 3.35, "share_on_the_guest": 0.51}, "film's_strain_energy_eV": 5.78}, "hops": [{"top_eV": 1.46, "neighbours_at_the_top_Å": "H 1.52, H 1.54, Si 2.16, N 2.24, Si 2.28", "next_site_eV": 0.73, "guest_moves_Å": 2.1, "film's_largest_move_Å": 3.5, "lesser_sites_passed": 3}, {"top_eV": 1.85, "neighbours_at_the_top_Å": "H 1.54, H 1.54, Si 2.22, N 2.36, N 2.54", "next_site_eV": 1.12, "guest_moves_Å": 1.4, "film's_largest_move_Å": 1.4}, {"top_eV": 2.82, "next_site_eV": 0.83, "neighbours_there_Å": "H 1.60, H 1.61, H 1.62, H 1.70, Si 2.23, N 2.24, N 2.32", "guest_moves_Å": 3.2, "film's_largest_move_Å": 3.5, "lesser_sites_passed": 3}, {"top_eV": 1.99, "neighbours_at_the_top_Å": "H 1.55, H 1.55, H 1.57, H 1.93, Si 2.25", "next_site_eV": 1.13, "neighbours_there_Å": "H 1.56, H 1.57, H 1.58, H 1.86, N 2.25, Si 2.27", "guest_moves_Å": 1.5, "film's_largest_move_Å": 2.3, "lesser_sites_passed": 1}, {"top_eV": 3.33, "neighbours_at_the_top_Å": "H 1.54, H 1.55, N 2.18, H 2.30, N 2.37, Si 2.65", "next_site_eV": 2.04, "neighbours_there_Å": "H 1.57, H 1.59, H 2.09, N 2.19, N 2.20, N 2.36, Si 2.41, Si 2.51", "guest_moves_Å": 2.1, "film's_largest_move_Å": 2.1}, {"top_eV": 3.13, "next_site_eV": 1.14, "guest_moves_Å": 5.0, "film's_largest_move_Å": 5.8, "lesser_sites_passed": 7}], "film's_bonds_changed_at_the_end": {"made": {"Si–N": 1}}, "lasting_change_in_the_film_eV": 1.14}}, "cell 2": {"search": "22 paths that a learned potential proposed, 1530 pulls (486 of them drawing together atoms of the film that had lost a bond) and 53 bands met 884 sites and 193 converged saddles, in 80,629 force calls, of which the last 7,850 gained little or nothing. It had gone on from a lower site that was found after it first ended.", "barrier_eV": {"r²SCAN": 2.64, "r²SCAN+rVV10": 2.64, "PBEsol": 2.6, "HSE06": 2.6, "DD-PBE0": 2.58}, "r²SCAN": {"lowest_site": {"film's_bonds_changed": {"broken": {"Si–H": 2}, "made": {"Si–H": 1}}, "neighbours_Å": "H 1.59, H 1.59, H 1.89, N 2.34, Si 2.35", "guest's_Bader_charge_e": -0.29, "cell's_moment_μB": 0, "highest_filled_level": {"over_the_film's_valence_edge_eV": 0.89, "share_on_the_guest": 0.61}, "lowest_empty_level": {"over_the_film's_valence_edge_eV": 3.07, "share_on_the_guest": 0.31}, "film's_strain_energy_eV": 5.41}, "highest_top": {"distance_from_the_lowest_site_Å": 1.7, "film's_bonds_changed_since_then": {"broken": {"Si–H": 1}, "made": {"Si–H": 1}}, "neighbours_Å": "H 1.58, H 1.75, N 2.09, Si 2.20, Si 2.23, N 2.55", "guest's_Bader_charge_e": -0.27, "cell's_moment_μB": 0, "highest_filled_level": {"over_the_film's_valence_edge_eV": 1.97, "share_on_the_guest": 0.68}, "lowest_empty_level": {"over_the_film's_valence_edge_eV": 3.4, "share_on_the_guest": 0.35}, "film's_strain_energy_eV": 5.16}, "hops": [{"top_eV": 2.64, "neighbours_at_the_top_Å": "H 1.58, H 1.75, N 2.09, Si 2.20, Si 2.23, N 2.55", "next_site_eV": 1.17, "neighbours_there_Å": "H 1.56, H 1.59, N 2.13, N 2.22, Si 2.23, N 2.51", "guest_moves_Å": 2.8, "film's_largest_move_Å": 3.0, "lesser_sites_passed": 13}, {"top_eV": 2.4, "top_is": "the highest point of a pull or a band, as no saddle converged", "neighbours_at_the_top_Å": "H 1.57, N 2.08, H 2.15, N 2.23", "next_site_eV": 0.72, "guest_moves_Å": 2.0, "film's_largest_move_Å": 2.1, "lesser_sites_passed": 6}, {"top_eV": 1.65, "neighbours_at_the_top_Å": "H 1.56, H 1.87, H 1.90, N 2.09, N 2.32", "next_site_eV": 0.89, "neighbours_there_Å": "H 1.58, H 1.75, N 2.06, N 2.09, N 2.24", "guest_moves_Å": 2.2, "film's_largest_move_Å": 3.3}, {"top_eV": 2.42, "neighbours_at_the_top_Å": "H 1.58, H 1.70, N 1.97, N 2.10", "next_site_eV": 0.46, "guest_moves_Å": 1.6, "film's_largest_move_Å": 2.5}, {"top_eV": 2.6, "neighbours_at_the_top_Å": "H 1.57, H 1.58, H 1.87, Si 2.39, N 2.73, Si 2.75, N 2.76", "next_site_eV": 0.57, "neighbours_there_Å": "H 1.57, H 1.57, N 2.28, Si 2.34", "guest_moves_Å": 1.8, "film's_largest_move_Å": 2.2, "lesser_sites_passed": 4}, {"top_eV": 2.6, "neighbours_at_the_top_Å": "H 1.55, H 1.68, N 2.17, Si 2.41, N 2.76", "next_site_eV": 1.22, "neighbours_there_Å": "H 1.55, N 2.18, Si 2.26, N 2.44, Si 2.54, N 2.75", "guest_moves_Å": 2.2, "film's_largest_move_Å": 3.0, "lesser_sites_passed": 5}], "film's_bonds_changed_at_the_end": {"broken": {"Si–H": 3, "N–H": 1}, "made": {"Si–H": 4, "N–H": 1}}, "lasting_change_in_the_film_eV": -0.01}}, "cell 4": {"search": "14 paths that a learned potential proposed, 955 pulls (342 of them drawing together atoms of the film that had lost a bond) and 23 bands met 502 sites and 92 converged saddles, in 46,926 force calls, of which the last 7,543 gained little or nothing. It had gone on from a lower site that was found after it first ended.", "barrier_eV": {"r²SCAN": 4.61, "r²SCAN+rVV10": 4.59, "PBEsol": 3.9, "HSE06": 4.5, "DD-PBE0": 4.51}, "r²SCAN": {"lowest_site": {"film's_bonds_changed": {"broken": {"Si–N": 3, "Si–H": 2}, "made": {"Si–N": 2, "Si–H": 1}}, "neighbours_Å": "H 1.60, N 2.08, N 2.31, Si 2.36, N 2.52", "guest's_Bader_charge_e": -0.04, "cell's_moment_μB": 0, "highest_filled_level": {"over_the_film's_valence_edge_eV": 1.1, "share_on_the_guest": 0.61}, "lowest_empty_level": {"over_the_film's_valence_edge_eV": 3.04, "share_on_the_guest": 0.51}, "film's_strain_energy_eV": 3.96, "atoms_within_3.6_Å_of_the_guest_xyz": "H -0.49 -0.39 -1.47; N 1.45 1.44 0.40; N 0.34 0.20 2.28; Si 1.65 -0.98 -1.37; Si -0.43 1.60 -1.74; N -1.72 -1.45 1.13; H -2.45 -1.35 0.42; Si 1.79 1.20 2.02; N 0.61 -2.55 1.50; Si 0.66 -1.43 2.77; Si 1.29 2.99 -0.06; N -0.18 3.13 -0.92; Si -0.95 -2.98 0.97; H -1.84 1.62 -2.24; N 3.17 -0.23 -0.98; N 1.82 -2.80 -1.16; Si -0.90 0.99 3.32; N 1.73 -0.72 -3.06"}, "highest_top": {"distance_from_the_lowest_site_Å": 7.0, "film's_bonds_changed_since_then": {"broken": {"Si–H": 1}, "made": {"Si–N": 2}}, "neighbours_Å": "H 1.55, H 1.68, H 2.18, Si 2.22, N 2.28, N 2.54", "guest's_Bader_charge_e": -0.35, "cell's_moment_μB": 0, "highest_filled_level": {"over_the_film's_valence_edge_eV": 1.13, "share_on_the_guest": 0.56}, "lowest_empty_level": {"over_the_film's_valence_edge_eV": 3.18, "share_on_the_guest": 0.28}, "film's_strain_energy_eV": 6.89, "atoms_within_3.6_Å_of_the_guest_xyz": "H 0.39 -1.38 -0.61; H 0.68 0.04 1.53; H -1.71 -1.35 -0.17; Si 2.19 -0.25 -0.28; N -0.45 0.53 -2.17; Si -0.82 -2.24 0.70; N -2.28 1.12 0.04; H -0.72 -0.32 -2.66; Si -1.84 1.46 1.75; Si -1.89 1.47 -1.68; N -1.55 0.05 2.68; N 2.45 -1.94 0.19; Si 1.21 1.05 -2.70; N -0.31 2.44 1.98; N 0.55 -2.25 2.16; N 2.44 -0.04 -2.04; Si -0.05 -0.71 3.10; H 1.56 2.80 -1.15"}, "hops": [{"top_eV": 3.3, "neighbours_at_the_top_Å": "N 2.10, Si 2.30, Si 2.31, H 2.36", "next_site_eV": 1.83, "neighbours_there_Å": "H 1.59, N 2.18, Si 2.24, Si 2.31", "guest_moves_Å": 1.9, "film's_largest_move_Å": 1.7, "lesser_sites_passed": 1}, {"top_eV": 2.31, "neighbours_at_the_top_Å": "H 1.57, H 1.77, Si 2.17, N 2.22, Si 2.30", "next_site_eV": 1.76, "neighbours_there_Å": "H 1.55, H 1.60, Si 2.20, Si 2.34, N 2.40", "guest_moves_Å": 0.2, "film's_largest_move_Å": 2.8}, {"top_eV": 4.1, "top_is": "the highest point of a pull or a band, as no saddle converged", "neighbours_at_the_top_Å": "H 1.57, H 1.60, H 2.08, Si 2.09, N 2.42", "next_site_eV": 2.88, "neighbours_there_Å": "H 1.56, H 1.58, Si 2.17, N 2.46", "guest_moves_Å": 2.5, "film's_largest_move_Å": 3.5, "lesser_sites_passed": 1}, {"top_eV": 4.16, "neighbours_at_the_top_Å": "H 1.57, H 1.58, Si 2.09, N 2.16", "next_site_eV": 3.09, "neighbours_there_Å": "H 1.58, H 1.60, Si 2.14, N 2.29, N 2.44, N 2.45, Si 2.49, Si 2.67", "guest_moves_Å": 4.7, "film's_largest_move_Å": 6.3, "lesser_sites_passed": 5}, {"top_eV": 4.61, "neighbours_at_the_top_Å": "H 1.55, H 1.68, H 2.18, Si 2.22, N 2.28, N 2.54", "next_site_eV": 2.87, "neighbours_there_Å": "H 1.55, H 1.56, N 2.17, Si 2.31", "guest_moves_Å": 4.1, "film's_largest_move_Å": 2.3, "lesser_sites_passed": 3}, {"top_eV": 3.98, "next_site_eV": 3.9, "neighbours_there_Å": "H 1.58, N 2.15, H 2.16, Si 2.25, Si 2.28, N 2.39", "guest_moves_Å": 2.2, "film's_largest_move_Å": 4.5, "lesser_sites_passed": 2}], "film's_bonds_changed_at_the_end": {"made": {"Si–N": 1}}, "lasting_change_in_the_film_eV": 0.81}}}, "doubts": ["Some of these results are doubtful; see the notes after them."], "notes_on_the_results": {"doubts": ["In cell 1 the guest leaves the film damaged, so a lower way probably exists, which may be a collective one."]}, "run_times": ["further relaxations at one charge, in r²SCAN at the searches' cutoff, in our DFT code, 4 runs (133 atoms): 75 to 92 s each on one H200.", "a stretch of the search for hops, in r²SCAN at the searches' cutoff, in our DFT code, 12 runs (133 atoms): 382 to 1,886 s each on one H200.", "searches for saddles and their ends with a learned potential, and not DFT, 12 runs (133 atoms): 334 to 929 s each on one shared H100.", "saddles from proposed paths, in r²SCAN at the searches' cutoff, in our DFT code, 4 runs (133 atoms): 219 to 396 s each on one H200.", "bands that could complete a lower chain, in r²SCAN at the searches' cutoff, in our DFT code, 5 runs (133 atoms): 60 to 114 s each on one H100.", "single points in r²SCAN, with the search for lower states, in our DFT code, 17 runs (132 to 133 atoms): 48 to 1,190 s each on 8 vCPUs (AMD EPYC, AMD EPYC 9755, Intel Xeon).", "single points in r²SCAN, then r²SCAN+rVV10, then PBEsol, with the search for lower states, in our DFT code, 10 runs (133 atoms): 133 to 534 s each on 8 vCPUs (AMD EPYC, AMD EPYC 9755, Intel Xeon).", "single points in HSE06, then DD-PBE0, with the search for lower states, in our DFT code, 4 runs (133 atoms): 28 to 53 s each on one H200.", "relaxations of the film with the guest taken out, in r²SCAN at the searches' cutoff, in our DFT code, 6 runs (132 atoms): 209 to 344 s each on 4 vCPUs (AMD EPYC, AMD EPYC 9755).", "a stretch of the search for hops, in r²SCAN at the searches' cutoff, in our DFT code, 6 runs (133 atoms): 318 to 4,058 s each on one H100.", "saddles from proposed paths, in r²SCAN at the searches' cutoff, in our DFT code, 2 runs (133 atoms): 70 to 260 s each on one H100.", "single points in HSE06, then DD-PBE0, with the search for lower states, in our DFT code, 6 runs (133 atoms): 29 to 45 s each on one H100."]}